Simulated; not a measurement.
{"series": "Ni on Si's site in 4H-SiC, at each charge, as a scatterer of heat", "what_changes": "the charge", "about": "These values are gathered from the members' own records, and the series may have further members that aren't given here. A pair of members is compared in the methods that have both. The methods disagree on it if two put it in opposite orders, each by more than any stated margin, and it's otherwise too close to tell if one is within that margin. Signs are counted likewise. A percentage is null where the mean size is within the margin. Agreement between methods doesn't show that they're right.", "quantities": [{"quantity": "the thermal resistivity that 1e20 defects per cm³ add at 300 K, in m K/kW", "methods_and_checks": ["Each value is from VASP's force constants in that method, our T-matrix for one defect, and phono3py's Boltzmann equation, with our own sum over the three lowest branches. HSE06 and PBEsol take part of their force constants from r²SCAN, so the three aren't independent. Scattering by free carriers is left out, and for dopants that give them the measured added resistivity is typically four times r²SCAN's. For other impurities r²SCAN's is typically off by a factor of 1.6, either way. Both missed our pass mark of 1.5. Defects nearly always lower the conductivity, so the tally of signs says little here."], "members": [{"member": "a charge of −1", "note": "It's at 2b (0.3333, 0.6667, 0.25).", "r²SCAN": 2.41, "HSE06": 2.31, "PBEsol": 2.67}, {"member": "a charge of −2", "note": "It's at 2b (0.3333, 0.6667, 0.25).", "r²SCAN": 3.75, "HSE06": 3.77}], "agreement": {"all methods": {"on_each_member's_sign": {"agree": 2, "disagree": 0}, "on_each_pair's_order": {"agree": 1, "disagree": 0}}, "HSE06 against r²SCAN": {"on_each_member's_sign": {"agree": 2, "disagree": 0}, "on_each_pair's_order": {"agree": 1, "disagree": 0}, "mean_difference": -0.04, "mean_absolute_difference_as_percent_of_the_mean_size": 1.9, "mean_absolute_difference_in_changes_between_members_as_percent_of_their_mean_size": 9.0}}}, {"quantity": "the fall in the conductivity, as a mean over directions, at 300 K with 1e20 defects per cm³, in per cent", "methods_and_checks": ["Each value is from VASP's force constants in that method, our T-matrix for one defect, and phono3py's Boltzmann equation, with our own sum over the three lowest branches. HSE06 and PBEsol take part of their force constants from r²SCAN, so the three aren't independent. Scattering by free carriers is left out, and for dopants that give them the measured added resistivity is typically four times r²SCAN's. For other impurities r²SCAN's is typically off by a factor of 1.6, either way. Both missed our pass mark of 1.5. Defects nearly always lower the conductivity, so the tally of signs says little here."], "members": [{"member": "a charge of −1", "note": "It's at 2b (0.3333, 0.6667, 0.25).", "r²SCAN": 49.8, "HSE06": 51.2, "PBEsol": 52.5}, {"member": "a charge of −2", "note": "It's at 2b (0.3333, 0.6667, 0.25).", "r²SCAN": 60.7, "HSE06": 63.1}], "agreement": {"margin": 1.0, "all methods": {"on_each_member's_sign": {"agree": 2, "disagree": 0}, "on_each_pair's_order": {"agree": 1, "disagree": 0}}, "HSE06 against r²SCAN": {"on_each_member's_sign": {"agree": 2, "disagree": 0}, "on_each_pair's_order": {"agree": 1, "disagree": 0}, "mean_difference": 1.9, "mean_absolute_difference_as_percent_of_the_mean_size": 3.4, "mean_absolute_difference_in_changes_between_members_as_percent_of_their_mean_size": 9.2}}}, {"quantity": "the guest's mean stiffness against being moved alone, as a change in per cent from that of the atom that it replaces", "methods_and_checks": ["Each value is from VASP's force constants in that method, our T-matrix for one defect, and phono3py's Boltzmann equation, with our own sum over the three lowest branches. HSE06 and PBEsol take part of their force constants from r²SCAN, so the three aren't independent. Scattering by free carriers is left out, and for dopants that give them the measured added resistivity is typically four times r²SCAN's. For other impurities r²SCAN's is typically off by a factor of 1.6, either way. Both missed our pass mark of 1.5."], "members": [{"member": "a charge of −1", "note": "It's at 2b (0.3333, 0.6667, 0.25).", "r²SCAN": -43.0, "HSE06": -41.0, "PBEsol": -46.0}, {"member": "a charge of −2", "note": "It's at 2b (0.3333, 0.6667, 0.25).", "r²SCAN": -51.0, "HSE06": -49.0}], "agreement": {"margin": 2.0, "all methods": {"on_each_member's_sign": {"agree": 2, "disagree": 0}, "on_each_pair's_order": {"agree": 1, "disagree": 0}}, "HSE06 against r²SCAN": {"on_each_member's_sign": {"agree": 2, "disagree": 0}, "on_each_pair's_order": {"agree": 1, "disagree": 0}, "mean_difference": 2.0, "mean_absolute_difference_as_percent_of_the_mean_size": 4.3, "mean_absolute_difference_in_changes_between_members_as_percent_of_their_mean_size": 0.0}}}]}